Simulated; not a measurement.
{"formula": "Li4InRh3O8", "space_group": "R-3m", "property": "effective masses", "method": {"name": "r²SCAN without spin–orbit coupling or phonons, as the bare bands' conductivity masses, averaged over each edge's carriers at 300 K", "program": "The DFT code and BoltzTraP2 26.3.1", "known_error": "We have no test on the edges of a gap that may lie between d levels, whose masses depend strongly on the functional."}, "notes": ["A carrier's mass is the harmonic mean over directions.", "The distance to the next band is the least at one k-point, among the states within 0.1 eV of the edge.", "The calculated cell is nearly 4 copies of a smaller one. That folds the bands, so the next band can be the same one, brought from another wavevector.", "The remaining notes are on the crystal's structure and ground state.", "The gap of an oxide of Zn, Cd, In or tetravalent Sn in r²SCAN is often half the real one."], "caution": "Some of these results are doubtful; see the notes after them.", "structure": {"cell": {"a": 6.12, "c": 14.411}, "sites": [["Li", "3a", 0, 0, 0], ["Li", "9e", 0.5, 0, 0], ["In", "3b", 0, 0, 0.5], ["Rh", "9d", 0.5, 0, 0.5], ["O", "6c", 0, 0, 0.2411], ["O", "18h", 0.1606, 0.8394, 0.0875]], "relaxed_in": "r²SCAN", "starting_structure": "a calculated one from the Alexandria database"}, "values": {"electron_mass_mₑ": 1.2, "electron_masses_by_direction_mₑ": {"in the ab plane": 1.2, "along c": 1.4}, "electron_density_of_states_mass_mₑ": 2.5, "effective_density_of_conduction_states_at_300_K_per_cm3": 1e+20, "distance_to_the_next_conduction_band_eV": 0.13, "hole_mass_mₑ": 2.7, "hole_masses_by_direction_mₑ": {"in the ab plane": 2.2, "along c": 4.7}, "hole_density_of_states_mass_mₑ": 5.5, "effective_density_of_valence_states_at_300_K_per_cm3": 3.3e+20, "distance_to_the_next_valence_band_eV": 0.17}, "ground_state": {"method": "r²SCAN", "program": "dft", "energy_above_hull_meV_per_atom": 15, "magnetic_order": "none"}, "notes_on_the_results": {"notes": ["The gap of these bands, 1.78 eV, is well under HSE06's with spin–orbit coupling, 3.28, but HSE06 can overstate the gaps of such compounds, so either may be the nearer."]}, "run_times": {"this_property": ["r²SCAN single point with band energies (16 atoms, 4×4×4 k-mesh, bands at 44 k-points): 13 s on 4 vCPUs (Intel Xeon).", "r²SCAN single point with band energies, 4 runs (16 atoms, 4×4×4 k-mesh): from 8 s (bands at 209 k-points) to 25 s (bands at 320 k-points) on 16 vCPUs (Intel Xeon), summing to 60 s.", "BoltzTraP2, band interpolation and Boltzmann transport (16 atoms, 6 bands, 393 irreducible k-points): 7 s on 4 vCPUs (AMD EPYC).", "Together these used 17 vCPU-minutes."]}}